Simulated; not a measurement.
{"material": "amorphous SiO₂/largely crystalline HfO₂ with an oxide layer of 75% Zr and 25% B", "family": "dipole layers between amorphous silica and largely crystalline hafnia", "design": {"dopant": "B", "codopant": "Zr", "share": 75}, "added_cations_1e14_per_cm2": {"B": 1.81, "Zr": 5.44}, "method": "Learned potentials made this structure. NEP89 quenched the two films, and PET-MAD relaxed them, and then, with every mass set to 25 u, melted the middle of the stack at 5000 K, held it at 3200 K for 4.5 ps, cooled it to 1400 K in 9 ps and then to 100 K, and relaxed it. r²SCAN at 500 eV (PAW, Γ point, dipole correction) then relaxed it for up to 12 steps, towards 0.12 eV/Å. Atoms tagged 0 stayed where the potentials put them, and those tagged 2 moved as one body. The undoped stacks' and crystalline oxides' values were calculated beforehand in the DFT code, with the same PAW files. A threshold shift is the vacuum step of a blank, which is the same stack with a layer of HfO₂, less this stack's.", "check_against_measurements": "This method missed its check: for six elements, differences between mean shifts were 0.32 V off, where 0.25 was allowed and predicting no change gives 0.44. That supports a large change's direction, and not its size. The other quantities are unchecked. No measured shift was compared for B. No measured shift was compared for Zr.", "limits": "There is no silicon channel, gate metal or fixed charge, and the layer was put at the interface by hand. The potentials have no explicit long-range electrostatics. PET-MAD's energies favour large dipoles more than r²SCAN's do, so it probably exaggerates differences between layers. The slab's free faces can set its gap. The melt's height is fixed by an assumed volume for each oxide, which the added thickness mostly repeats.", "note": "This is one small glass. Its step scatters from glass to glass by 0.6 to 1.2 V, depending on the layer, so only the mean of many is a prediction. A state's shares are as the DFT code divides it among the atoms, and another division would give other shares.", "zero_of_the_shifts": "The blank only adds HfO₂ to HfO₂, which should shift nothing, yet its vacuum step lies 0.26 ± 0.05 V from that of the stack with no layer, for an unknown cause. So the zero of these shifts is unsure by about that much, and those from the blank were mostly more negative than the measured ones. This layer's mean shift is negative from the blank and positive from the stack with no layer, so the calculation doesn't show which way it moves a threshold.", "threshold_shift_of_all_cells_V": {"mean": -0.106, "standard_error": 0.074, "cells": 128, "mean_from_the_stack_with_no_layer": 0.158}, "r2SCAN": {"vacuum_step_hafnia_less_silica_eV": -1.947, "slab_gap_eV": 3.911, "highest_filled_state_shares": {"Si": 0.03, "O": 0.96, "Hf": 0.0, "Zr": 0.01, "B": 0.0}, "lowest_empty_state_shares": {"Si": 0.0, "O": 0.42, "Hf": 0.56, "Zr": 0.02, "B": 0.0}, "threshold_shift_V": 0.32, "largest_force_left_eV_per_angstrom": 0.11, "dopants": {"B": {"effective_coordination_number": 3.47, "oxygen_bond_angstrom": 1.425, "share_of_its_oxygens_on_Si": 0.14, "share_of_its_oxygens_on_Hf": 0.43}, "Zr": {"effective_coordination_number": 5.12, "oxygen_bond_angstrom": 2.067, "share_of_its_oxygens_on_Si": 0.26, "share_of_its_oxygens_on_Hf": 0.67}}, "Si_O_Si_bridges": 43, "oxygens_on_one_Si": 10, "O_O_bonds": 0}, "structure_from_the_learned_potentials": {"cell_angstrom": [10.5, 10.5, 29.0], "elements": "Si Si O O Si O O Si O Si Si Si O O O O Si Si O O O O Si O O O O O Si O Si O O O O O Si O Si O Si O O O O O O O O O Si O Si Si Si Si O Si O O O O O Si Si O O O O O O Si O O O O O O Hf O O O O O Hf O O Hf O Hf O O Hf O O O Hf Hf O Hf Hf O O Hf O O O O Hf Hf O Hf Hf Hf O O O O Hf O O O O O O O Hf O Hf Hf O O Hf O O O O Hf Hf Hf O Hf O O Zr Zr Zr O O O O O O O O O O Zr O Zr B O B O O O Zr", "tags": "10011110111001011101001010100101101010011100011111101000111000010011101011221221211222222111112112122221121222212121111222111111212221212121112211111111111111111111111", "positions_angstrom": [[8.45, 1.86, 12.049], [10.06, 7.42, 6.3], [2.42, 7.739, 7.438], [3.691, 8.474, 9.892], [10.424, 0.202, 13.702], [0.521, 3.52, 9.348], [5.93, 5.878, 9.905], [6.4, 3.985, 6.846], [5.667, 9.988, 10.56], [4.71, 5.262, 10.795], [6.011, 3.123, 11.857], [7.18, 6.887, 5.994], [9.618, 8.591, 7.352], [4.476, 8.676, 15.018], [2.889, 2.609, 8.362], [0.688, 9.517, 9.993], [0.408, 3.638, 10.958], [7.179, 4.819, 9.553], [6.654, 5.325, 5.904], [3.317, 5.993, 11.034], [2.307, 5.9, 5.643], [6.117, 7.909, 5.263], [9.327, 6.107, 11.223], [0.992, 3.598, 6.836], [4.221, 3.985, 9.966], [8.722, 7.001, 5.434], [10.446, 9.43, 12.692], [6.251, 1.048, 8.41], [8.091, 9.01, 7.716], [6.107, 10.215, 13.647], [3.432, 8.661, 8.288], [9.053, 0.97, 13.248], [4.826, 2.084, 11.891], [0.709, 1.144, 8.284], [6.77, 3.535, 10.458], [4.889, 4.062, 7.416], [3.116, 7.069, 12.222], [2.571, 5.163, 8.117], [4.986, 8.916, 5.888], [3.811, 10.049, 12.472], [1.617, 0.174, 9.29], [2.334, 0.849, 10.556], [0.806, 8.001, 5.396], [0.138, 6.085, 7.061], [6.625, 2.439, 6.265], [3.838, 0.698, 14.744], [7.723, 1.038, 10.83], [0.108, 5.162, 11.423], [9.636, 2.735, 11.418], [8.524, 5.587, 9.928], [4.461, 9.16, 11.178], [2.778, 10.134, 8.281], [0.475, 8.674, 11.368], [1.266, 2.675, 8.171], [3.678, 4.028, 8.482], [6.469, 0.862, 6.785], [7.639, 8.497, 14.281], [4.547, 9.955, 14.012], [7.286, 2.758, 12.784], [7.447, 4.266, 8.046], [7.717, 10.283, 6.729], [4.834, 8.659, 7.494], [3.55, 8.438, 5.201], [6.856, 0.222, 9.738], [1.484, 5.181, 6.891], [7.299, 7.582, 7.479], [1.778, 3.24, 11.641], [7.833, 9.537, 9.207], [8.231, 4.643, 15.384], [5.354, 0.035, 5.86], [1.73, 1.598, 16.806], [2.321, 7.546, 5.824], [9.302, 6.944, 15.51], [5.899, 5.775, 14.875], [3.652, 4.425, 23.748], [6.097, 7.919, 23.795], [7.436, 10.35, 15.649], [6.417, 6.167, 21.983], [7.534, 0.919, 22.263], [1.736, 5.704, 19.22], [3.696, 6.164, 21.787], [0.05, 8.018, 20.085], [10.151, 4.431, 19.475], [8.951, 9.667, 21.786], [7.534, 4.418, 22.269], [8.905, 7.92, 23.744], [3.651, 0.92, 23.738], [2.285, 7.916, 22.265], [6.092, 0.915, 23.788], [10.232, 0.949, 17.059], [4.489, 0.931, 19.634], [7.384, 1.439, 20.098], [0.137, 10.043, 19.917], [4.814, 4.502, 19.68], [8.898, 0.921, 23.74], [4.036, 2.724, 17.753], [1.59, 7.693, 18.445], [10.199, 6.167, 23.372], [2.634, 8.218, 20.089], [2.285, 4.418, 22.269], [4.95, 9.665, 23.367], [6.416, 2.669, 21.981], [1.171, 9.668, 21.985], [4.157, 4.871, 14.278], [9.197, 2.65, 17.219], [6.096, 4.414, 23.799], [1.268, 1.044, 13.519], [8.944, 2.672, 21.787], [4.948, 6.166, 23.375], [2.282, 0.919, 22.267], [3.695, 2.675, 21.788], [9.614, 5.335, 16.759], [7.537, 7.917, 22.268], [5.63, 2.57, 19.763], [1.166, 6.167, 21.978], [9.165, 9.93, 17.927], [6.76, 2.997, 18.144], [10.204, 1.415, 19.202], [8.682, 2.824, 19.233], [8.903, 4.425, 23.745], [3.698, 9.665, 21.782], [1.165, 2.668, 21.978], [6.823, 7.927, 16.948], [5.222, 7.65, 19.254], [0.853, 4.54, 17.356], [3.082, 6.9, 17.328], [3.426, 2.361, 15.692], [8.082, 5.514, 18.05], [10.198, 9.666, 23.374], [9.382, 6.437, 19.732], [0.847, 7.915, 23.795], [0.841, 0.919, 23.796], [4.947, 2.668, 23.374], [7.48, 4.372, 20.218], [0.846, 4.415, 23.795], [5.354, 3.132, 15.312], [3.654, 7.918, 23.737], [4.29, 9.302, 19.768], [10.196, 2.668, 23.372], [4.812, 7.948, 16.855], [10.224, 7.0, 17.854], [6.315, 5.941, 19.29], [6.421, 9.666, 21.975], [8.944, 6.169, 21.786], [3.376, 4.854, 18.046], [6.565, 4.132, 16.428], [8.502, 8.782, 16.404], [9.844, 7.599, 10.984], [1.852, 7.975, 11.878], [5.393, 5.582, 17.459], [10.176, 10.321, 15.312], [1.953, 3.425, 19.169], [1.16, 9.732, 18.213], [7.684, 7.384, 20.041], [3.038, 6.339, 13.638], [8.325, 6.026, 12.498], [3.982, 9.489, 17.817], [2.565, 1.58, 18.662], [3.136, 3.186, 13.886], [2.806, 1.707, 12.304], [7.068, 9.754, 14.496], [5.276, 4.634, 12.257], [0.959, 4.486, 18.817], [3.258, 4.518, 16.036], [1.925, 0.578, 20.262], [4.609, 7.822, 12.125], [7.724, 6.444, 14.279]]}, "structure_after_r2SCAN": {"cell_angstrom": [10.5, 10.5, 29.0], "elements": "Si Si O O Si O O Si O Si Si Si O O O O Si Si O O O O Si O O O O O Si O Si O O O O O Si O Si O Si O O O O O O O O O Si O Si Si Si Si O Si O O O O O Si Si O O O O O O Si O O O O O O Hf O O O O O Hf O O Hf O Hf O O Hf O O O Hf Hf O Hf Hf O O Hf O O O O Hf Hf O Hf Hf Hf O O O O Hf O O O O O O O Hf O Hf Hf O O Hf O O O O Hf Hf Hf O Hf O O Zr Zr Zr O O O O O O O O O O Zr O Zr B O B O O O Zr", "tags": "10011110111001011101001010100101101010011100011111101000111000010011101011221221211222222111112112122221121222212121111222111111212221212121112211111111111111111111111", "positions_angstrom": [[8.524, 1.878, 12.001], [10.06, 7.42, 6.3], [2.42, 7.739, 7.438], [3.712, 8.466, 9.879], [10.554, 0.29, 13.622], [0.564, 3.541, 9.354], [5.957, 5.89, 9.868], [6.4, 3.985, 6.846], [5.692, 10.005, 10.521], [4.76, 5.258, 10.766], [6.107, 3.144, 11.843], [7.18, 6.887, 5.994], [9.618, 8.591, 7.352], [4.67, 8.782, 14.92], [2.889, 2.609, 8.362], [0.732, 9.526, 9.983], [0.473, 3.68, 10.96], [7.222, 4.853, 9.536], [6.654, 5.325, 5.904], [3.378, 5.988, 11.047], [2.307, 5.9, 5.643], [6.117, 7.909, 5.263], [9.35, 6.145, 11.226], [0.992, 3.598, 6.836], [4.25, 3.98, 9.957], [8.722, 7.001, 5.434], [10.612, 9.48, 12.685], [6.251, 1.048, 8.41], [8.091, 9.01, 7.716], [6.199, 10.276, 13.385], [3.432, 8.661, 8.288], [9.141, 0.968, 13.173], [4.923, 2.107, 11.861], [0.709, 1.144, 8.284], [6.84, 3.566, 10.444], [4.889, 4.062, 7.416], [3.174, 7.093, 12.202], [2.571, 5.163, 8.117], [4.986, 8.916, 5.888], [3.833, 10.069, 12.396], [1.633, 0.198, 9.288], [2.333, 0.916, 10.54], [0.806, 8.001, 5.396], [0.138, 6.085, 7.061], [6.625, 2.439, 6.265], [4.014, 0.788, 14.591], [7.775, 1.066, 10.793], [0.126, 5.194, 11.424], [9.72, 2.747, 11.398], [8.557, 5.636, 9.916], [4.5, 9.167, 11.132], [2.778, 10.134, 8.281], [0.535, 8.687, 11.352], [1.266, 2.675, 8.171], [3.678, 4.028, 8.482], [6.469, 0.862, 6.785], [7.898, 8.712, 13.937], [4.677, 10.02, 13.871], [7.383, 2.778, 12.758], [7.447, 4.266, 8.046], [7.717, 10.283, 6.729], [4.834, 8.659, 7.494], [3.55, 8.438, 5.201], [6.887, 0.237, 9.723], [1.484, 5.181, 6.891], [7.299, 7.582, 7.479], [1.86, 3.335, 11.654], [7.856, 9.541, 9.207], [8.461, 4.901, 15.389], [5.354, 0.035, 5.86], [2.212, 1.7, 16.791], [2.321, 7.546, 5.824], [9.595, 7.227, 15.321], [6.057, 5.891, 14.773], [4.114, 4.631, 23.645], [6.56, 8.126, 23.693], [7.512, 10.496, 15.387], [6.879, 6.374, 21.88], [7.996, 1.126, 22.16], [2.126, 5.897, 19.086], [4.158, 6.37, 21.684], [0.487, 8.172, 20.015], [10.571, 4.608, 19.403], [9.413, 9.873, 21.684], [7.997, 4.625, 22.166], [9.367, 8.126, 23.641], [4.113, 1.126, 23.636], [2.748, 8.123, 22.162], [6.555, 1.121, 23.685], [10.678, 0.97, 17.057], [4.986, 1.107, 19.548], [7.8, 1.657, 19.987], [0.634, 10.187, 19.952], [5.248, 4.725, 19.602], [9.361, 1.128, 23.637], [4.577, 2.908, 17.738], [1.993, 7.889, 18.339], [10.661, 6.373, 23.27], [3.051, 8.43, 19.985], [2.748, 4.625, 22.167], [5.413, 9.872, 23.264], [6.878, 2.876, 21.878], [1.633, 9.874, 21.882], [4.325, 4.998, 14.199], [9.696, 2.66, 17.203], [6.558, 4.621, 23.696], [1.37, 1.163, 13.462], [9.407, 2.879, 21.684], [5.41, 6.372, 23.272], [2.745, 1.126, 22.165], [4.158, 2.882, 21.686], [9.956, 5.684, 16.596], [7.999, 8.123, 22.166], [6.098, 2.782, 19.598], [1.629, 6.373, 21.875], [9.369, 10.093, 17.692], [7.249, 3.251, 18.006], [10.543, 1.456, 19.246], [9.157, 2.978, 19.131], [9.365, 4.631, 23.642], [4.161, 9.871, 21.68], [1.628, 2.874, 21.875], [7.145, 7.956, 16.48], [5.696, 7.924, 19.032], [1.121, 4.769, 17.22], [3.47, 7.053, 17.224], [3.823, 2.446, 15.602], [8.517, 5.838, 17.999], [10.66, 9.873, 23.271], [9.795, 6.616, 19.618], [1.31, 8.121, 23.692], [1.304, 1.126, 23.694], [5.41, 2.874, 23.271], [7.922, 4.586, 20.112], [1.308, 4.622, 23.692], [5.676, 3.212, 15.147], [4.117, 8.124, 23.634], [4.711, 9.531, 19.633], [10.659, 2.874, 23.269], [5.164, 8.11, 16.754], [10.653, 7.233, 17.739], [6.76, 6.16, 19.208], [6.884, 9.872, 21.872], [9.407, 6.376, 21.684], [3.808, 5.06, 18.006], [6.798, 4.3, 16.3], [8.771, 9.086, 16.125], [9.869, 7.641, 11.006], [1.901, 7.958, 11.832], [5.783, 5.797, 17.399], [10.368, 10.44, 15.238], [2.346, 3.626, 18.978], [1.432, 9.895, 18.124], [8.109, 7.602, 19.985], [3.104, 6.408, 13.642], [8.351, 6.075, 12.502], [4.295, 9.69, 17.708], [3.073, 1.808, 18.593], [3.303, 3.276, 13.893], [2.901, 1.787, 12.259], [7.218, 9.893, 14.213], [5.357, 4.651, 12.226], [1.324, 4.696, 18.65], [3.653, 4.609, 16.038], [2.443, 0.739, 20.15], [4.667, 7.844, 12.092], [7.86, 6.705, 14.265]]}, "run_times": ["melt and quench of 2 cells with the learned potential PET-MAD, 64 runs (167 atoms): 2,121 to 6,222 s each on 4 vCPUs (AMD EPYC, Intel Xeon).", "r²SCAN relaxation, 128 runs (167 atoms): 126 to 1,137 s each on 16 vCPUs (AMD EPYC, Intel Xeon).", "HSE06 single point, 4 runs (167 atoms): 639 to 1,405 s each on 16 vCPUs (AMD EPYC, Intel Xeon)."]}